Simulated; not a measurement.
{"formula": "Ti2AlC", "space_group": "P6_3/mmc", "property": "relaxed structure and ground state", "method": {"name": "PBE", "program": "dft", "in_general": "The crystal is relaxed with density functional theory in a plane-wave PAW code, using PBE, a GGA functional, with spin. DFT starts from a learned potential's guess (PET-MAD or PET-OMat) where that lies near the starting structure, and from the starting structure too where the guess goes far. A few collinear magnetic orders are tried wherever a moment survives, and the relaxation keeps the starting symmetry unless such an order lowers it. All this is at 0 K, for perfectly ordered crystals, without zero-point energy, spin–orbit coupling, a Hubbard U or long-range dispersion forces."}, "structure": {"cell": {"a": 3.066, "c": 13.746}, "sites": [["Ti", "4f", "1/3", "2/3", 0.5832], ["Al", "2c", "1/3", "2/3", 0.25], ["C", "2a", 0, 0, 0]], "relaxed_in": "PBE", "starting_structure": "a calculated one from the Materials Project", "before_relaxation": {"space_group": "P6_3/mmc", "cell": {"a": 3.057, "c": 13.686}, "sites": [["Ti", "4f", "1/3", "2/3", 0.584], ["Al", "2c", "1/3", "2/3", 0.25], ["C", "2a", 0, 0, 0]]}}, "values": {"volume_Å3_per_atom": 13.99, "density_g_per_cm3": 4.0, "formation_energy_eV_per_atom": -0.715, "band_gap_eV": 0.0, "magnetic_order": "none"}, "notes_on_the_results": {"notes": ["Relaxed Ti₂AlC: space group P6_3/mmc, 8 atoms in the primitive cell, 13.99 Å³ per atom, 4.00 g/cm³", "Neighbours: Ti has 3 C at 2.11 Å, 9 Ti (3 at 2.89 and 6 at 3.07 Å) and 3 Al at 2.90 Å. Al has 6 Ti at 2.90 Å and 6 Al at 3.07 Å [anticuboctahedron]. C has 6 Ti at 2.11 Å [CTi₆ octahedron, angles 87 to 93°].", "Formation energy: −0.715 eV per atom, from hcp Ti (space group P6_3/mmc), fcc Al (space group Fm-3m) and graphite (space group P6_3/mmc).", "Magnetism: no moments. No lower state came from starting with parallel spins.", "Band gap (PBE): none, so it is a metal. The density of states at the Fermi level, averaged over about 0.1 eV, is 0.33 per eV per atom."]}, "run_times": {"this_calculation": ["PBE single point, 5 runs (8 atoms): from 3 s (432 k-points, light settings) to 9 s (432 k-points, spin-polarised, light settings) on 4 vCPUs (Intel Xeon), summing to 26 s.", "PBE relaxation (8 atoms, 432 k-points, 4 steps): 11 s on 4 vCPUs (Intel Xeon).", "PBE single point with band energies (8 atoms, 507 k-points, bands at 164 k-points): 7 s on 4 vCPUs (Intel Xeon).", "Together these used 2.9 vCPU-minutes."]}}